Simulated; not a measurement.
{"formula": "Na4Ni3MnO8", "space_group": "C2/m", "property": "band gap", "method": {"name": "HSE06, without phonons or spin–orbit coupling", "program": "dft", "known_error": "In our tests on 44 magnetic insulators of 3d metals, HSE06 missed the measured gap, mostly an edge of absorption, by 0.7 eV on average, and was usually too wide."}, "notes": ["Whether the gap is direct is left open, since the calculated cell is nearly 4 copies of a smaller one, whose bands it folds together.", "HSE06 can hold up moments and open a false gap in a compound that is really a metal, as many with one d electron or a mixed valence are.", "The remaining notes are on the crystal's structure and ground state.", "r²SCAN+U can choose the wrong magnetic order, or give one to a crystal that really has none."], "caution": "The crystal's structure or ground state is in some doubt; see the notes after the results.", "values": {"band_gap_eV": 1.69, "gap_type": null, "least_direct_gap_eV": null, "sizes_of_the_largest_moments_within_atomic_spheres_μB": {"Mn": 2.69, "Ni": 1.69, "O": 0.16}}, "structure": {"cell": {"a": 10.184, "b": 5.972, "c": 6.289, "beta": 123.66}, "sites": [["Na", "2a", 0, 0, 0], ["Na", "2b", 0, 0.5, 0], ["Na", "4e", 0.25, 0.25, 0], ["Ni", "2c", 0, 0, 0.5], ["Ni", "4f", 0.25, 0.25, 0.5], ["Mn", "2d", 0, 0.5, 0.5], ["O", "4i", 0.239, 0, 0.6817], ["O", "4i", 0.2744, 0, 0.2839], ["O", "8j", 0.0214, 0.2661, 0.3068]], "relaxed_in": "r²SCAN+U (U = 2.4 eV on Ni and 1.7 eV on Mn)", "starting_structure": "a guess, made by putting other elements into another crystal's structure, and relaxing or resizing it with learned potentials"}, "ground_state": {"method": "r²SCAN+U", "program": "dft", "energy_above_hull_meV_per_atom": 10, "band_gap_eV": 0.33, "magnetic_order": "ferrimagnetic", "kind_of_order_is_decided_in_this_method": false}, "notes_on_the_results": {"notes": ["The remaining notes are on the crystal's structure and ground state.", "The magnetic order is undecided, since the lowest states are too close to rank with confidence.", "The gap depends on the order: in r²SCAN+U and on the same k-points, another state, with a net moment of 1.0 μB per formula unit, has a gap that is 0.06 eV wider."]}, "run_times": {"this_property": ["HSE06 single point with band energies (16 atoms, 48 k-points, bands at 4 k-points, spin-polarised): 81 s on 16 vCPUs (Intel Xeon)."]}}